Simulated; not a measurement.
{"formula": "Mg2CdZnS4", "space_group": "I-42m", "property": "relaxed structure and formation energy", "method": {"name": "r²SCAN", "program": "dft", "known_error": "On compounds other than oxides and halides in our tests, it missed measured formation enthalpies by 0.06 eV per atom and volumes by 1.6% on average. Its competing phases and elements may have used any of our builds. Put on one zero, their energies agreed within 0.13 meV per atom in nine of ten, but about one magnetic run in fifty ended in another state."}, "notes": ["A learned potential took the relaxation's first steps, and DFT finished it. No distortion of lower symmetry was looked for, except any that an order of spins or orbitals brings, so the crystal may be unstable against one.", "The hull is built from a list of measured and predicted phases of these elements, in the same method. Most of those were relaxed by a learned potential and then loosely by DFT, which in a few left the potential's cell as it was.", "Our list of phases has no other structure of this formula, so none was compared.", "The gap in r²SCAN is typically 20 to 30% too narrow, by our tests."], "values": {"formation_energy_eV_per_atom": -1.264, "energy_above_hull_meV_per_atom": 22, "cohesive_energy_eV_per_atom": 3.49, "band_gap_eV": 2.91, "gap_is_direct": true, "least_direct_gap_eV": 2.91, "density_g_per_cm3": 3.28, "volume_Å3_per_atom": 22.47, "magnetic_order": "none", "dimensions_of_bonding": 3, "is_polar": false, "nearest_neighbours_Å": {"Zn–S": 2.35, "Mg–S": 2.45, "Cd–S": 2.55}, "neighbours": {"Mg": "4 S at 2.45 Å [MgS₄ tetrahedron]", "Cd": "4 S at 2.55 Å [CdS₄ tetrahedron]", "Zn": "4 S at 2.35 Å [ZnS₄ tetrahedron]", "S": "1 Zn at 2.35 Å, 2 Mg at 2.45 Å and 1 Cd at 2.55 Å"}, "shortest_distances_of_other_pairs_Å": {"Mg–Cd": 3.98, "Mg–Zn": 3.98}, "lowest_mixture_of_other_formulas": [{"formula": "MgS", "space_group": "Fm-3m", "share_of_atoms": 0.5, "formation_energy_eV_per_atom": -1.677, "structure_is_from": "the Materials Project"}, {"formula": "CdS", "space_group": "P6_3mc", "share_of_atoms": 0.25, "formation_energy_eV_per_atom": -0.81, "structure_is_from": "the Materials Project"}, {"formula": "ZnS", "space_group": "F-43m", "share_of_atoms": 0.25, "formation_energy_eV_per_atom": -0.982, "structure_is_from": "the Materials Project"}], "energy_above_that_mixture_meV_per_atom": 22}, "structure": {"cell": {"a": 5.669, "c": 11.184}, "sites": [["Mg", "4d", 0, 0.5, 0.25], ["Cd", "2a", 0, 0, 0], ["Zn", "2b", 0, 0, 0.5], ["S", "8i", 0.2348, 0.2348, 0.3748]], "relaxed_in": "r²SCAN", "before_relaxation": {"source": "a calculated one from the Alexandria database", "space_group": "I-42m", "cell": {"a": 5.712, "c": 11.274}, "sites": [["Mg", "4d", 0, 0.5, 0.25], ["Cd", "2a", 0, 0, 0], ["Zn", "2b", 0, 0, 0.5], ["S", "8i", 0.235, 0.235, 0.3744]]}}, "notes_on_the_results": {"notes": ["Through its 4 S, Mg shares corners with 4 Mg (Mg–S–Mg 110°), 4 Cd and 4 Zn. Through its 4 S, Cd shares corners with 8 Mg and 4 Zn. Through its 4 S, Zn shares corners with 8 Mg and 4 Cd.", "The formation energy is relative to hcp Mg, hcp Cd, hcp Zn and orthorhombic S₈.", "No moments survive from a start with parallel spins.", "The band gap is direct, at Γ."]}, "run_times": {"relaxation_and_ground_state": ["The learned potential PET-MAD, first guess at the structure, which DFT may not use (8 atoms): 13 s on 4 vCPUs (Intel Xeon).", "r²SCAN single point, 2 runs (8 atoms): 9 s (75 k-points, spin-polarised) and 10 s (200 k-points) on 4 vCPUs (Intel Xeon 6975P-C).", "r²SCAN relaxation (8 atoms, 75 k-points, 4 steps): 16 s on 4 vCPUs (Intel Xeon Platinum 8375C).", "r²SCAN single point with band energies, 2 runs (8 atoms, 75 k-points): 6 s (bands at 3 k-points) and 8 s (bands at 38 k-points) on 4 vCPUs.", "Together these used 4.1 vCPU-minutes."]}}